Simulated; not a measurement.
{"formula": "LiZr2N3", "space_group": "Immm", "property": "relaxed structure and formation energy", "method": {"name": "r²SCAN", "program": "dft", "known_error": "On compounds other than oxides and halides in our tests, it missed measured formation enthalpies by 0.06 eV per atom and volumes by 1.6% on average. Its competing phases and elements may have used any of our builds. Put on one zero, their energies agreed within 0.13 meV per atom in nine of ten, but about one magnetic run in fifty ended in another state."}, "notes": ["A learned potential took the relaxation's first steps, and DFT finished it. No distortion of lower symmetry was looked for, except any that an order of spins or orbitals brings, so the crystal may be unstable against one.", "The hull is built from a list of measured and predicted phases of these elements, in the same method. Most of those were relaxed by a learned potential and then loosely by DFT, which in a few left the potential's cell as it was.", "In our tests the cohesive energies of 22 transition metals missed by 0.4 eV per atom on average, and a compound carries its elements' errors in proportion.", "A label such as N1 counts that element's sites, in the structure's order.", "The formation energy is relative to bcc Li, ω-Zr (lower in r²SCAN than its usual form) and N₂ molecules."], "values": {"formation_energy_eV_per_atom": -1.701, "energy_above_hull_meV_per_atom": 0, "cohesive_energy_eV_per_atom": 6.26, "band_gap_eV": 1.03, "gap_is_direct": false, "least_direct_gap_eV": 1.13, "density_g_per_cm3": 5.47, "volume_Å3_per_atom": 11.71, "magnetic_order": "none", "dimensions_of_bonding": 3, "is_polar": false, "nearest_neighbours_Å": {"Li–N": 2.18, "Zr–N": 2.19}, "neighbours": {"Li": "6 N (2 at 2.18 and 4 at 2.49 Å, the nearest two 180° apart) [LiN₆ octahedron, uneven bonds, angles 81 to 99°]", "Zr": "6 N (2 at 2.19, 2 at 2.20 and 2 at 2.28 Å), 4 Li at 3.16 Å and 7 Zr (1 at 3.19, 4 at 3.24 and 2 at 3.25 Å) [ZrN₆ octahedron, angles 85 to 96°]", "N1": "2 Li at 2.18 Å and 4 Zr at 2.28 Å", "N2": "4 Zr (2 at 2.19 and 2 at 2.20 Å) and 2 Li at 2.49 Å"}, "shortest_distances_of_other_pairs_Å": {"Li–Li": 3.25}, "lowest_mixture_of_other_formulas": [{"formula": "LiZr3N4", "space_group": "I4/mmm", "share_of_atoms": 0.8, "formation_energy_eV_per_atom": -1.759, "structure_is_from": "Alexandria"}, {"formula": "Li2ZrN2", "space_group": "P-3m1", "share_of_atoms": 0.167, "formation_energy_eV_per_atom": -1.313, "structure_is_from": "the Materials Project"}, {"formula": "N2", "space_group": "Pa-3", "share_of_atoms": 0.033, "formation_energy_eV_per_atom": -0.016, "structure_is_from": "the Materials Project"}], "energy_above_that_mixture_meV_per_atom": -75}, "structure": {"cell": {"a": 3.249, "b": 4.366, "c": 9.905}, "sites": [["Li", "2a", 0, 0, 0], ["Zr", "4i", 0, 0, 0.3388], ["N", "2d", 0.5, 0, 0.5], ["N", "4j", 0.5, 0, 0.1904]], "relaxed_in": "r²SCAN", "before_relaxation": {"source": "a guess, made by putting other elements into another crystal's structure, and relaxing or resizing it with learned potentials", "space_group": "Immm", "cell": {"a": 3.242, "b": 4.371, "c": 9.856}, "sites": [["Li", "2a", 0, 0, 0], ["Zr", "4i", 0, 0, 0.3396], ["N", "2d", 0.5, 0, 0.5], ["N", "4j", 0.5, 0, 0.1883]]}}, "notes_on_the_results": {"notes": ["Through its 6 N, Li shares edges with 2 Li and 10 Zr, and corners with 2 Li (Li–N–Li 180°) and 4 Zr. Through its 6 N, Zr shares edges with 5 Li and 7 Zr, and corners with 2 Li and 4 Zr (Zr–N–Zr 165 to 180°).", "Another structure of this formula, one from the Materials Project in space group Cmcm, lies 107 meV per atom above the crystal.", "The relaxed crystal is itself among the listed phases, one built by analogy with a form of LiPu₂N₃.", "No moments survive from a start with parallel spins.", "The band gap is indirect, from Γ to the zone-boundary point k = (0, 0, 1). The least direct gap lies at the zone-boundary point k = (0, 0, 1). Here k is in the reciprocal axes of the conventional cell.", "At its size, the gap in r²SCAN is typically 20 to 40% too narrow, by our tests, and can be under half the real one."]}, "run_times": {"relaxation_and_ground_state": ["The learned potential PET-MAD, first guess at the structure, which DFT may not use (6 atoms): 15 s on 4 vCPUs (AMD EPYC).", "r²SCAN single point, 2 runs (6 atoms): 6 s (144 k-points, spin-polarised) and 6 s (540 k-points) on 4 vCPUs.", "r²SCAN relaxation (6 atoms, 243 k-points, 6 steps): 9 s on 4 vCPUs (Intel Xeon).", "r²SCAN single point with band energies, 2 runs (6 atoms, 144 k-points): 4 s (bands at 8 k-points) and 7 s (bands at 162 k-points) on 4 vCPUs (AMD EPYC).", "Together these used 3.1 vCPU-minutes."]}}